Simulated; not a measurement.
{"formula": "Ti2Au6Zn", "space_group": "C2/m", "property": "plasma frequency and Fermi velocity", "method": {"name": "r²SCAN", "program": "The DFT code and BoltzTraP2 26.3.1", "known_error": "In our tests on 28 metals, its plasma frequencies missed the measured ones by 13% in the median and were mostly too high, most of all in the magnets Fe and FeSn, at 1.7 and 2.6 times the measured."}, "notes": ["BoltzTraP2 interpolated the bands from 1086 irreducible k-points. The sums over the Fermi surface are at 300 K, without spin–orbit coupling. The plasma frequency is Drude's, unscreened. All electrons are taken to have one mean free path λ, which isn't calculated. Correlations that make electrons heavier are left out."], "structure": {"cell": {"a": 4.841, "b": 14.732, "c": 4.843, "beta": 119.02}, "sites": [["Ti", "4g", 0, 0.1634, 0], ["Au", "4i", 0.3243, 0, 0.1698], ["Au", "8j", 0.167, 0.3327, 0.3293], ["Zn", "2c", 0, 0, 0.5]], "relaxed_in": "r²SCAN", "starting_structure": "a calculated one from the Alexandria database"}, "values": {"plasma_frequency_eV": 3.18, "rms_fermi_velocity_1e5_m_per_s": 3.96, "resistivity_times_mean_free_path_1e-16_ohm_m2": 22.2, "lowest_plasma_frequency_eV": 2.75, "highest_plasma_frequency_eV": 3.87, "resistivity_times_mean_free_path_along_best_axis_1e-16_ohm_m2": 16.6, "resistivity_times_mean_free_path_along_worst_axis_1e-16_ohm_m2": 30.0}, "ground_state": {"method": "r²SCAN", "program": "dft", "energy_above_hull_meV_per_atom": 39, "magnetic_order": "none"}, "notes_on_the_results": {"notes": ["The plasma frequency is 3.87 eV at 10° from a, 2.78 along b and 2.75 at 10° from the normal to the ab plane, with a root mean square of 3.18. On their own k-mesh, these sums have 0.41 states per eV and atom at the Fermi level.", "The resistivity times λ is 16.6 × 10⁻¹⁶ Ω m² at 14° from a, 24.0 at 14° from the normal to the ab plane and 30.0 along b, with a harmonic mean of 22.2."]}, "run_times": {"this_property": ["r²SCAN single point with band energies, 5 runs (9 atoms, 320 k-points): from 9 s (bands at 154 k-points) to 21 s (bands at 1,086 k-points) on 16 vCPUs (AMD EPYC), summing to 80 s.", "BoltzTraP2, band interpolation and Boltzmann transport, 3 runs (9 atoms): from 3 s (4 bands, 154 irreducible k-points) to 7 s (5 bands, 1,086 irreducible k-points) on 4 vCPUs (AMD EPYC), summing to 14 s.", "Together these used 22 vCPU-minutes."]}}